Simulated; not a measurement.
{"series": "Ir(C2H4)2(acac)* + O* → Ir(CH3C(O)CC(CH3)O)(C2H4)2* + OH* (acac is acetylacetonate, C5H7O2) on Ir(211)", "what_changes": "the layer that covers the face", "about": "These values are gathered from the members' own records, and the series may have further members that aren't given here. A pair of members is compared in the methods that have both. The methods disagree on it if two put it in opposite orders, each by more than any stated margin, and it's otherwise too close to tell if one is within that margin. Signs are counted likewise. A percentage is null where the mean size is within the margin. Agreement between methods doesn't show that they're right.", "quantities": [{"quantity": "the top above the reactants, in eV", "methods_and_checks": ["Plane-wave PAW DFT. rev-vdW-DF2 made the structures and vibrations, from starts that learned potentials proposed, and r²SCAN+rVV10, optB88-vdW and RPBE are single points on those structures. optB88-vdW is close kin to rev-vdW-DF2, so their agreement shows little. RPBE has no dispersion, so it binds large fragments too weakly, to the slab and to each other. A star marks what is adsorbed. Energies are electronic, with no zero-point energy unless they say so. PET-MAD ran with D3 dispersion. A covered cell keeps its whole layer, and no barrier to getting through that is counted. Against 15 barriers of small molecules on Ru, Rh, Ir and NiAl, derived from measurements (three are those of functionals that match molecular beams, one of them RPBE), the mean absolute error was 0.41 eV (46% of the mean size) in rev-vdW-DF2, 0.50 (55%) in r²SCAN+rVV10, 0.35 (39%) in optB88-vdW and 0.16 (18%) in RPBE. On average rev-vdW-DF2 put the 7 from the gas 0.56 eV (77%) too low, the 5 splittings on the surface 0.29 eV (31%) too low and the 3 recombinations 0.28 eV (22%) too high. In rev-vdW-DF2, 29 differences between them of over 0.2 eV (0.87 on average) were 58% off, and 86% had the right sign. So rev-vdW-DF2 missed our pass mark (0.2 eV and 25%, with differences under 50% off and 85% right in sign). RPBE met it. Trends between faces are barely tested. No measured case had a halogen, a precursor or a large ligand, or was on Mo or a silicide. That check is of clean faces. Among spectators only two values were checked, water's binding among O on Ru and CO's barrier to burning among O on Rh (with 0.44 of a layer, against the measured 0.5), and the mean absolute error was 0.18 eV (20% of the mean size) in rev-vdW-DF2, 0.33 (37%) in r²SCAN+rVV10, 0.18 (21%) in optB88-vdW and 0.27 (30%) in RPBE. These are too few for a pass."], "members": [{"member": "none", "rev-vdW-DF2": 1.64, "r²SCAN+rVV10": 1.8, "optB88-vdW": 1.59, "RPBE": 1.42}, {"member": "O*, 14 in the cell, or 7.7 a nm²", "note": "Its own record lists doubts.", "rev-vdW-DF2": 2.49, "r²SCAN+rVV10": 2.32, "optB88-vdW": 2.72, "RPBE": 3.5}], "agreement": {"margin": 0.05, "all methods but RPBE": {"on_each_member's_sign": {"agree": 2, "disagree": 0}, "on_each_pair's_order": {"agree": 1, "disagree": 0}}, "all methods": {"on_each_member's_sign": {"agree": 2, "disagree": 0}, "on_each_pair's_order": {"agree": 1, "disagree": 0}}, "r²SCAN+rVV10 against rev-vdW-DF2": {"on_each_member's_sign": {"agree": 2, "disagree": 0}, "on_each_pair's_order": {"agree": 1, "disagree": 0}, "mean_difference": -0.005, "mean_absolute_difference_as_percent_of_the_mean_size": 8.0, "mean_absolute_difference_in_changes_between_members_as_percent_of_their_mean_size": 38.8}, "optB88-vdW against rev-vdW-DF2": {"on_each_member's_sign": {"agree": 2, "disagree": 0}, "on_each_pair's_order": {"agree": 1, "disagree": 0}, "mean_difference": 0.09, "mean_absolute_difference_as_percent_of_the_mean_size": 6.8, "mean_absolute_difference_in_changes_between_members_as_percent_of_their_mean_size": 32.9}, "RPBE against rev-vdW-DF2": {"on_each_member's_sign": {"agree": 2, "disagree": 0}, "on_each_pair's_order": {"agree": 1, "disagree": 0}, "mean_difference": 0.395, "mean_absolute_difference_as_percent_of_the_mean_size": 29.8, "mean_absolute_difference_in_changes_between_members_as_percent_of_their_mean_size": 144.7}}}]}